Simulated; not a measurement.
{"property": "core-level binding energies and their shifts (XPS)", "surface": "α-cristobalite SiO₂(101) with 4.9 single silanols per nm²", "species": "MoCl5 (molybdenum pentachloride), adsorbed whole. Its Mo is bonded to 1 O of the surface. It accepts 2 hydrogen bonds.", "structure_from": "r²SCAN+rVV10 in our DFT code relaxed it, after a search with a learned potential. It's the lowest structure found in which the adsorbate stays whole, and its reactions, which may lead lower, weren't searched for. In that functional it lies at -0.98 eV from the clean slab and the free adsorbate.", "series": ["Core levels after adsorption of compounds of Mo on α-cristobalite SiO₂(101) with 4.9 single silanols per nm², changing the ligands", "Core levels after adsorption of the compounds MCl5 on α-cristobalite SiO₂(101) with 4.9 single silanols per nm², changing the central atom M", "Core levels after adsorption of MoCl5 on hydroxylated crystalline oxides, changing the oxide", "Core levels after adsorption of MoCl5 on hydroxylated SiO₂, changing its form and face", "Core levels after adsorption of MoCl5 on the metals, nitrides and oxides that meet in selective deposition, changing the surface", "Core levels after adsorption of MoCl5 on α-cristobalite SiO₂(101), changing how the surface is ended"], "slab": "The slab was cut from the bulk crystal, with two sheets of tetrahedra. Its lowest layers are held at the bulk's places, and their cut bonds are capped with H. Its top was annealed with the learned potential PET-MAD-S 1.6, and r²SCAN+rVV10 then chose among several forms. Here its cell has 64 O, 32 Si, 16 H, Mo and 5 Cl in all, on 1.63 nm², which makes 0.61 of the added species per nm².", "definition": "A binding energy is the energy that takes one electron out of that atom's core shell, with the other electrons relaxed and the nuclei held, as in the main line of an X-ray photoelectron spectrum (XPS). It counts from the clean face's vacuum level, with the substrate's own lines held where they are on the clean face, as spectra are aligned in practice. A measured spectrum counts from the sample's Fermi level, and so lies several eV lower, so it's the distances between the lines here, the substrate's included, that compare with one. A shift is this line less the other, so that a positive one is a higher binding energy. Its initial-state part is the change in the depth of the shell's Kohn–Sham level without a hole, and its final-state part is the rest, which is negative where the hole is better screened. Satellites, multiplets and vibrations are left out.", "method": "Plane-wave PAW DFT in VASP 6.6.1, in r²SCAN, HSE06 and PBEsol, all on that one structure, with a cutoff of 450 eV, real-space projectors, Gaussian smearing of 0.05 eV, the Γ point, and the Coulomb kernel cut off across the vacuum. The PAW files are O, Si_GW, H, Mo_sv and Cl_GW. Each energy is the difference of two self-consistent total energies, with and without the hole (ΔSCF). The hole is spherical and has no spin, and the rest of the core is frozen. The runs are spin-polarised, with the total moment held at 1 μB. The electron leaves the slab. Our own classical correction turns the thin slab, with a hole in every cell, into a thick solid with one hole. It treats the hole as a charge in a layered dielectric (after Komsa and Pasquarello, Phys. Rev. Lett. 110, 095505, 2013), whose permittivity is the slab's own answer to a field in r²SCAN. With a hole the bands' fillings are held, with few or no empty bands, so VASP's warnings of too few bands and of their order are expected. The energy is minimised until a step gains under 3 meV, or for at most 21 steps (twice, if those still gain over 30), in PBEsol from the ground state's orbitals, and then in each other functional from the last one's. That aims at the state which grows out of the ground state, though where the hole pulls an empty level down, electrons can drift into it. Charges are Bader's, from critic2, and count the hole's own. They're only a rough guide to a shift, since a hole makes its atom's basin swell, and the border between two atoms of one element moves easily. So a species' gain of Bader electrons overstates what the hole draws from the slab, most of all where its atom is bonded to the surface. A bond here is a distance within about 0.4 Å of the sum of two covalent radii.", "scale": "", "known_errors": "Our lab check was on OH, water and small molecules on oxides, half of them on TiO₂. r²SCAN missed 14 measured shifts between two lines of one element in one sample by 0.30 eV on average, or 11% of their mean size (HSE06 by 0.31 eV and PBEsol by 0.29 eV), and by 1.1 at most, and had the right sign in 14 of the 14 of 0.2 eV or more. It missed 4 distances between lines of unlike elements by 0.34 eV on average, or 0.16% (HSE06 by 0.26 eV and PBEsol by 0.53 eV), and by 0.5 at most. That met our own marks. It had no case like this one, with such a species on this sort of substrate, so these values' errors may be larger. A transition metal's own line in a compound is less sure: r²SCAN missed 6 measured shifts of Ti, Cr, Fe and Co between gases by 0.45 eV on average, or 18% (HSE06 by 0.30 eV). The scale of Mo is set in a metallic crystal, and carries over to other materials less well. On such scales r²SCAN's binding energies of gases were off from measurements by -0.1 to +0.1 eV for Sn, -1.2 to -0.3 eV for Ti, -1.1 to -0.3 eV for Cr, +0.3 to +0.4 eV for Fe and +0.2 to +0.9 eV for Co (at most 0.3%), and no other element was tested. A distance between such a line and another element's has that error too, and shifts between like compounds should be surer. On the molecules by which we chose the PAW files, r²SCAN's shifts differed on average from those of all-electron PySCF, whose whole core relaxes, by 0.17 eV for Mo (3%; 4 molecules; 0.04 eV in the final-state part alone), 0.09 eV for Cl (3%; 7 molecules; 0.03 eV in the final-state part alone), 0.03 eV for O (2%; 8 molecules; 0.05 eV in the final-state part alone) and 0.18 eV for Si (7%; 6 molecules; 0.11 eV in the final-state part alone). In tests on a few insulators and semiconductors, a line moved by 0.03 eV on average and 0.16 at most with the holes twice as far apart, at the same coverage (21 holes, in PBEsol); by 0.03 eV on average and 0.10 at most with a thicker slab (9 holes, in PBEsol); by 0.01 eV on average and 0.08 at most with a finer k-mesh (15 holes, in PBEsol); by 0.03 eV on average and 0.13 at most with a cutoff of 600 eV and exact projectors (9 holes, in r²SCAN). Between our thin slabs of one compound, the distance of the substrate's own lines from each other varies by up to about 0.4 eV (0.7 in SrTiO₃). No shift of a surface species from a free molecule was checked against measurements, and such a one also has the error of the face's vacuum level. The lines are for this coverage, and include the field of the species in the other cells. In three PBEsol tests outside metals, a quarter of the coverage moved a line by 0.14 to 0.37 eV, or 14 to 27% of the species' change to the vacuum level. A line also depends on its structure: bonds 0.02 Å shorter moved one molecule's Hf 4f by 0.22 eV.", "substrate": {"about": "Its own lines are of a hole on one atom near the clean slab's middle, which is only 4 Å under its outermost atoms, moved by their initial-state shifts to the mean of that element's atoms there.", "binding_energy_eV": {"Si 2p3/2": {"r²SCAN": 108.64, "HSE06": 108.69, "PBEsol": 108.4}, "O 1s": {"r²SCAN": 537.97, "HSE06": 537.95, "PBEsol": 537.94}}, "electronic_permittivity_in_the_slab's_middle_in_r²SCAN": 2.2, "change_of_the_vacuum_level_from_the_clean_face's_in_r²SCAN_eV": 0.04}, "lines": [{"line": "Mo 3d5/2", "atom": "Mo1", "which_is": "Mo in MoCl5, bonded to 5 Cl, and to O of the surface", "atoms_like_it_with_itself": 1, "bond_lengths_ang": {"Cl": [2.22, 2.28, 2.3, 2.31, 2.35], "surface O": [2.28]}, "height_over_the_clean_face's_outermost_heavy_atom_ang": 1.8, "doubt": "The atom has a moment, so its measured line is split by the hole's spin, and this is only about the mean of those parts.", "binding_energy_eV": {"r²SCAN": 238.26, "HSE06": 239.01, "PBEsol": null}, "why_null": {"PBEsol": "Without a hole it has no gap, and so isn't the insulator that the correction for the hole's images needs."}, "shifts": [{"from": "free Mo(CO)6's Mo bonded to 6 C", "eV": {"r²SCAN": 3.41, "HSE06": 4.17}, "initial-state_part_in_r²SCAN_eV": 4.17, "final-state_part_in_r²SCAN_eV": -0.76}], "in_r²SCAN": {"bader_charge_without_and_with_the_hole_e": [2.12, 1.78], "species'_gain_of_bader_electrons_with_the_hole": 0.21, "moment_without_and_with_the_hole_muB": [0.84, 0.78], "correction_for_the_hole's_images_already_included_eV": 2.21}}, {"line": "Cl 2p3/2", "atom": "Cl2", "which_is": "Cl in MoCl5, bonded to Mo", "atoms_like_it_with_itself": 4, "bond_lengths_ang": {"Mo": [2.31]}, "hydrogen_bonds": ["accepted from O, 2.50 Å from the H"], "height_over_the_clean_face's_outermost_heavy_atom_ang": 1.5, "binding_energy_eV": {"r²SCAN": 204.51, "HSE06": 204.55, "PBEsol": null}, "why_null": {"PBEsol": "Without a hole it has no gap, and so isn't the insulator that the correction for the hole's images needs."}, "shifts": [{"from": "free HCl's Cl bonded to H", "eV": {"r²SCAN": -2.88, "HSE06": -2.84}, "initial-state_part_in_r²SCAN_eV": -0.11, "final-state_part_in_r²SCAN_eV": -2.77}], "in_r²SCAN": {"bader_charge_without_and_with_the_hole_e": [-0.45, 0.09], "species'_gain_of_bader_electrons_with_the_hole": 0.1, "range_of_the_like_atoms'_initial-state_shifts_from_this_one_eV": [-0.09, 0.35], "correction_for_the_hole's_images_already_included_eV": 2.22}}, {"line": "Cl 2p3/2", "atom": "Cl3", "which_is": "Cl in MoCl5, bonded to Mo", "atoms_like_it_with_itself": 1, "bond_lengths_ang": {"Mo": [2.22]}, "height_over_the_clean_face's_outermost_heavy_atom_ang": 4.0, "binding_energy_eV": {"r²SCAN": 205.21, "HSE06": 205.26, "PBEsol": null}, "why_null": {"PBEsol": "Without a hole it has no gap, and so isn't the insulator that the correction for the hole's images needs."}, "shifts": [{"from": "free HCl's Cl bonded to H", "eV": {"r²SCAN": -2.18, "HSE06": -2.13}, "initial-state_part_in_r²SCAN_eV": 0.77, "final-state_part_in_r²SCAN_eV": -2.95}], "in_r²SCAN": {"bader_charge_without_and_with_the_hole_e": [-0.36, 0.14], "species'_gain_of_bader_electrons_with_the_hole": 0.19, "correction_for_the_hole's_images_already_included_eV": 2.26}}, {"line": "O 1s", "atom": "O4", "which_is": "surface O bonded to H and Si, and to Mo of the species", "atoms_like_it_with_itself": 1, "bond_lengths_ang": {"H": [0.98], "Si": [1.68], "species Mo": [2.28]}, "hydrogen_bonds": ["donated to O, 2.13 Å from the H"], "height_over_the_clean_face's_outermost_heavy_atom_ang": -0.3, "binding_energy_eV": {"r²SCAN": 539.22, "HSE06": 539.24, "PBEsol": null}, "why_null": {"PBEsol": "Without a hole it has no gap, and so isn't the insulator that the correction for the hole's images needs."}, "shifts": [{"from": "the substrate's own line", "eV": {"r²SCAN": 1.25, "HSE06": 1.29}, "initial-state_part_in_r²SCAN_eV": 1.44, "final-state_part_in_r²SCAN_eV": -0.19}], "in_r²SCAN": {"bader_charge_without_and_with_the_hole_e": [-1.48, -0.94], "correction_for_the_hole's_images_already_included_eV": 2.1}}], "agreement_of_the_functionals": {"shifts_whose_sign_they_agree_on": 4, "shifts_whose_sign_they_disagree_on": 0, "their_mean_span": "0.22 eV, or 9% of the shifts' mean size"}, "clean_face's_top_atoms'_binding_energies_in_r²SCAN_eV": ["O bonded to H and Si, 0.3 Å deep: 538.52", "O bonded to 2 Si, 1.3 Å deep: 538.13", "O bonded to 2 Si, 1.9 Å deep: 538.04", "O bonded to 2 Si, 2.9 Å deep: 537.98"], "structure": {"about": "In Å, with z along the outward normal. The atoms with lines are numbered, and the rest of the species and the slab's nearest atoms follow.", "cell_ang": [[12.857, 0.0, 0.0], [-2.052, 12.692, 0.0], [0.0, 0.0, 23.0]], "atoms": ["Mo1 0.00 0.00 0.00", "Cl2 1.85 -1.33 -0.37", "Cl3 -0.25 -0.51 2.15", "O4 0.30 0.65 -2.16", "Cl -1.88 1.40 -0.08", "Cl 1.38 1.81 0.34", "Cl -1.27 -1.62 -0.98", "H 0.30 1.63 -2.16", "Si 0.23 -0.09 -3.66", "H -2.86 3.19 -1.46", "H 3.48 0.21 -1.47", "O 0.83 0.98 -4.70", "O 1.10 -1.44 -3.62", "O -1.26 -0.52 -4.03", "H 0.63 3.99 -1.09", "O 0.28 3.75 -1.94", "O 4.27 -2.63 -2.12", "O 2.79 2.35 -3.55", "O 0.00 -3.84 -3.14", "Si 1.68 2.37 -4.71", "O -2.58 1.67 -3.69", "O -3.24 3.74 -2.15", "O -3.74 -0.68 -3.15", "O 4.09 0.92 -1.70"]}, "run_times": ["the ground state of a slab in VASP, in PBEsol and then r²SCAN and then HSE06, with its answer to a field (118 atoms): 3,416 s on 16 vCPUs (AMD EPYC).", "a core hole of a slab in VASP, in PBEsol and then r²SCAN and then HSE06, 4 runs (118 atoms): 1,333 to 4,982 s each on 16 vCPUs (AMD EPYC)."]}